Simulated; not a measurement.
{"formula": "Ca3NiP4", "space_group": "Immm", "property": "relaxed structure and formation energy", "method": {"name": "r²SCAN", "program": "dft", "known_error": "On compounds other than oxides and halides in our tests, it missed measured formation enthalpies by 0.06 eV per atom and volumes by 1.6% on average. Its competing phases and elements may have used any of our builds. Put on one zero, their energies agreed within 0.13 meV per atom in nine of ten, but about one magnetic run in fifty ended in another state."}, "notes": ["A learned potential took the relaxation's first steps, and DFT finished it. No distortion of lower symmetry was looked for, except any that an order of spins or orbitals brings, so the crystal may be unstable against one.", "The hull is built from a list of measured and predicted phases of these elements, in the same method. Most of those were relaxed by a learned potential and then loosely by DFT, which in a few left the potential's cell as it was.", "In our tests the cohesive energies of 22 transition metals missed by 0.4 eV per atom on average, and a compound carries its elements' errors in proportion.", "The states at the Fermi level are averaged over about 0.1 eV.", "A label such as Ca1 counts that element's sites, in the structure's order.", "The formation energy is relative to fcc Ca, ferromagnetic fcc Ni and black P (measured enthalpies usually start from red P or else from white P, which lies higher).", "Our list of phases has no other structure of this formula, so none was compared."], "values": {"formation_energy_eV_per_atom": -1.038, "energy_above_hull_meV_per_atom": 79, "cohesive_energy_eV_per_atom": 4.09, "band_gap_eV": 0.0, "states_at_fermi_level_per_eV_per_atom": 0.23, "unenhanced_sommerfeld_coefficient_mJ_per_K2_per_mol_of_atoms": 0.55, "density_g_per_cm3": 3.02, "volume_Å3_per_atom": 20.82, "magnetic_order": "none", "dimensions_of_bonding": 3, "is_polar": false, "nearest_neighbours_Å": {"P–P": 2.24, "Ni–P": 2.25, "Ca–P": 2.88}, "neighbours": {"Ca1": "8 P at 2.99 Å", "Ca2": "6 P (4 at 2.88 and 2 at 2.97 Å)", "Ni": "4 P at 2.25 Å [NiP₄ square, angles 84 to 96°]", "P": "1 P at 2.24 Å, 1 Ni at 2.25 Å (P–P–Ni 132°) and 5 Ca (2 at 2.88, 1 at 2.97 and 2 at 2.99 Å)"}, "shortest_distances_of_other_pairs_Å": {"Ca–Ni": 3.43, "Ca–Ca": 3.8}, "lowest_mixture_of_other_formulas": [{"formula": "CaP", "space_group": "P-62m", "share_of_atoms": 0.417, "formation_energy_eV_per_atom": -1.283, "structure_is_from": "the Materials Project"}, {"formula": "CaNi2P2", "space_group": "I4/mmm", "share_of_atoms": 0.312, "formation_energy_eV_per_atom": -0.927, "structure_is_from": "the Materials Project"}, {"formula": "Ca5P8", "space_group": "C2/m", "share_of_atoms": 0.271, "formation_energy_eV_per_atom": -1.081, "structure_is_from": "the Materials Project"}], "energy_above_that_mixture_meV_per_atom": 79}, "structure": {"cell": {"a": 4.421, "b": 5.256, "c": 14.339}, "sites": [["Ca", "2a", 0, 0, 0], ["Ca", "4j", 0.5, 0, 0.3084], ["Ni", "2c", 0.5, 0.5, 0], ["P", "8l", 0, 0.2867, 0.383]], "relaxed_in": "r²SCAN", "before_relaxation": {"source": "a calculated one from the Alexandria database", "space_group": "Immm", "cell": {"a": 4.414, "b": 5.281, "c": 14.416}, "sites": [["Ca", "2a", 0, 0, 0], ["Ca", "4j", 0.5, 0, 0.3085], ["Ni", "2c", 0.5, 0.5, 0], ["P", "8l", 0, 0.287, 0.3826]]}}, "notes_on_the_results": {"notes": ["Through its 8 P, Ca1 shares faces with 2 Ca, edges with 8 Ca and 4 Ni, and corners with 8 Ca. Through its 6 P, Ca2 shares edges with 10 Ca and 2 Ni, and corners with 4 Ca (Ca–P–Ca 166°) and 2 Ni. Through its 4 P, Ni shares edges with 8 Ca, and corners with 4 Ca.", "No lower state came from starting with parallel or opposed spins.", "It has no gap, as the valence and conduction bands overlap, by at least 0.22 eV."]}, "run_times": {"relaxation_and_ground_state": ["The learned potential PET-OMat, first guess at the structure, which DFT may not use (8 atoms): 7 s on 4 vCPUs (Intel Xeon).", "r²SCAN single point, 8 runs (8 atoms): from 6 s (200 k-points, light settings) to 18 s (576 k-points) on 4 vCPUs (AMD EPYC), summing to 89 s.", "r²SCAN single point, 4 runs (16 atoms, spin-polarised, light settings): from 8 s to 12 s (both of those: 120 k-points) on 16 vCPUs (AMD EPYC), summing to 40 s.", "r²SCAN relaxation (8 atoms, 240 k-points, 5 steps): 8 s on 16 vCPUs (AMD EPYC).", "r²SCAN single point with band energies, 2 runs (8 atoms, 288 k-points): 8 s (bands at 249 k-points) and 14 s (bands at 712 k-points) on 16 vCPUs (AMD EPYC).", "r²SCAN single point with band energies, 2 runs (8 atoms, 288 k-points): 11 s (bands at 33 k-points) and 11 s (bands at 22 k-points) on 4 vCPUs (AMD EPYC).", "Together these used 27 vCPU-minutes."]}}